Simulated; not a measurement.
{"formula": "FeNi3", "space_group": "Cmmm", "property": "relaxed structure and formation energy", "method": {"name": "r²SCAN", "program": "dft", "known_error": "On magnetic metals in our tests, it missed measured formation enthalpies by 0.08 eV per atom and volumes by 2% on average. Its competing phases and elements may have used one too. Put on one zero, their energies agreed within 0.13 meV per atom in nine of ten, but about one magnetic run in fifty ended in another state."}, "notes": ["A learned potential took the relaxation's first steps, and DFT finished it. No distortion of lower symmetry was looked for, except any that an order of spins or orbitals brings, so the crystal may be unstable against one.", "The hull is built from a list of measured and predicted phases of these elements, in the same method. Most of those were relaxed by a learned potential and then loosely by DFT, which in a few left the potential's cell as it was.", "In our tests the cohesive energies of 22 transition metals missed by 0.4 eV per atom on average, and a compound carries its elements' errors in proportion.", "The states at the Fermi level are averaged over about 0.1 eV.", "A label such as Ni1 counts that element's sites, in the structure's order.", "The formation energy is relative to ferromagnetic bcc Fe and ferromagnetic fcc Ni.", "r²SCAN puts the magnetic metals Cr, Fe and Co too low in energy beside many of their compounds, so one that has been made can seem unstable, most of all where that element is among its competing phases. In our tests, the formation energies of CoSb, Co₂P, Zr₂Co, HfCo₂, FeGe, FeSi and Cr₃Si lay about 0.1 to 0.2 eV per atom above measured ones, but those of Pt's alloys with Cr or Fe (CrPt₃, FePt, FePt₃ and Fe₃Pt) lay about as far below.", "r²SCAN can give a metal moments that are too large, or that the real one lacks, and can choose the wrong order."], "values": {"formation_energy_eV_per_atom": -0.06, "energy_above_hull_meV_per_atom": 70, "cohesive_energy_eV_per_atom": 4.72, "band_gap_eV": 0.0, "states_at_fermi_level_per_eV_per_atom": 0.79, "unenhanced_sommerfeld_coefficient_mJ_per_K2_per_mol_of_atoms": 1.86, "density_g_per_cm3": 8.86, "volume_Å3_per_atom": 10.86, "magnetic_order": "ferromagnetic", "kind_of_order_is_decided_in_this_method": true, "net_moment_μB_per_formula_unit": 5.13, "dimensions_of_bonding": 3, "is_polar": false, "nearest_neighbours_Å": {"Fe–Ni": 2.47, "Ni–Ni": 2.47}, "neighbours": {"Fe": "10 Ni (2 at 2.47 and 8 at 2.49 Å) and 2 Fe at 2.49 Å [cuboctahedron]", "Ni1": "2 Fe at 2.47 Å and 10 Ni at 2.49 Å [cuboctahedron]", "Ni2": "8 Ni (2 at 2.47 and 6 at 2.49 Å) and 4 Fe at 2.49 Å [cuboctahedron]"}, "lowest_mixture_of_other_formulas": [{"formula": "Fe3Ni7", "space_group": "C2/m", "share_of_atoms": 0.625, "formation_energy_eV_per_atom": -0.11, "structure_is_from": "Alexandria"}, {"formula": "FeNi5", "space_group": "Cmmm", "share_of_atoms": 0.375, "formation_energy_eV_per_atom": -0.085, "structure_is_from": "Alexandria"}], "energy_above_that_mixture_meV_per_atom": 41}, "measured": ["Measured on Ni3Fe (Cu3Au type, Pm-3m): saturation moment per atom 1.2 μB (0 K, ordered state).", "Measured on Ni3Fe (Pm-3m): saturation moment per atom 1.183 μB (magnetic induction).", "Measured on Ni3Fe (Cu3Au type, Pm-3m): saturation moment per atom 1.2 μB (ordered, approximate).", "Measured on FeNi3 (Pm-3m): volume 11.14 Å³/atom (diffraction)."], "structure": {"cell": {"a": 4.948, "b": 7.051, "c": 2.491}, "sites": [["Fe", "2a", 0, 0, 0], ["Ni", "2b", 0.5, 0, 0], ["Ni", "4f", 0.25, 0.25, 0.5]], "relaxed_in": "r²SCAN", "before_relaxation": {"source": "a calculated one from the Alexandria database", "space_group": "Cmmm", "cell": {"a": 5.005, "b": 7.103, "c": 2.501}, "sites": [["Fe", "2a", 0, 0, 0], ["Ni", "2b", 0.5, 0, 0], ["Ni", "4f", 0.25, 0.25, 0.5]]}}, "notes_on_the_results": {"notes": ["The crystal lies 70 meV per atom above another structure of this formula, a measured one (COD 9013941) in space group Pm-3m. That structure has a formation energy of −0.130 eV per atom and 10.8 Å³ per atom, and is listed with 4 atoms in its primitive cell. On its own mesh of k-points, that structure's gap is zero in r²SCAN."]}, "run_times": {"relaxation_and_ground_state": ["The learned potential PET-OMat, first guess at the structure, which DFT may not use (4 atoms): 8 s on 4 vCPUs (Intel Xeon).", "r²SCAN single point, 6 runs: from 7 s (4 atoms, 1,024 k-points, light settings) to 21 s (8 atoms, 480 k-points, spin-polarised, light settings) on 4 vCPUs (AMD EPYC), summing to 72 s.", "r²SCAN single point, 6 runs (spin-polarised): from 10 s (8 atoms, 480 k-points, light settings) to 24 s (8 atoms, 1,000 k-points) on 16 vCPUs (AMD EPYC), summing to 1.9 min.", "r²SCAN relaxation, 4 runs (spin-polarised): from 9 s (4 atoms, 864 k-points, 5 steps) to 33 s (8 atoms, 1,000 k-points, 4 steps) on 16 vCPUs (AMD EPYC), summing to 1.7 min.", "r²SCAN single point, 3 runs (spin-polarised, light settings): from 26 s (8 atoms, 512 k-points) to 2.4 min (4 atoms, 1,024 k-points) on 4 vCPUs (AMD EPYC), summing to 3.3 min.", "r²SCAN single point (16 atoms, 256 k-points, spin-polarised, light settings): 37 s on 16 vCPUs (AMD EPYC).", "r²SCAN relaxation (8 atoms, 432 k-points, spin-polarised, 8 steps): 69 s on 16 vCPUs (AMD EPYC).", "r²SCAN single point with band energies (4 atoms, 4,800 k-points, bands at 708 k-points, spin-polarised): 24 s on 16 vCPUs (AMD EPYC).", "Together these used 1.8 vCPU-hours."]}}